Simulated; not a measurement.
{"formula": "Ag2TcF8", "space_group": "C2/m", "property": "a calculation that gave no result", "of": {"calculation": "magnetocrystalline anisotropy", "settings": {"functional": "r2SCAN", "self-consistent": false}}, "method": {"name": "magnetocrystalline anisotropy, for the crystal as relaxed in r²SCAN+rVV10", "program": "dft"}, "notes": ["The remaining notes are on the crystal's structure and ground state.", "Without a U, r²SCAN+rVV10 can turn an insulating oxide or halide with moments into a metal.", "r²SCAN+rVV10 can give a metal moments that are too large, or that the real one lacks, and can choose the wrong order."], "structure": {"cell": {"a": 9.232, "b": 7.497, "c": 4.464, "beta": 98.26}, "sites": [["Ag", "4i", 0.3631, 0, 0.7198], ["Tc", "2a", 0, 0, 0], ["F", "4i", 0.1256, 0, 0.6938], ["F", "4i", 0.3998, 0, 0.2331], ["F", "8j", 0.122, 0.178, 0.1958]], "relaxed_in": "r²SCAN+rVV10", "starting_structure": "a calculated one from the Alexandria database"}, "ground_state": {"method": "r²SCAN+rVV10", "program": "dft", "energy_above_hull_meV_per_atom": 40, "magnetic_order": "ferrimagnetic"}, "notes_on_the_results": {"notes": ["The anisotropy is not settled, since the spins' response to spin–orbit coupling could not be solved."]}, "run_times": {"this_calculation": ["r²SCAN single point with force-theorem magnetic anisotropy, stopped by an error (11 atoms, 320 k-points, spin-polarised): 1.7 min on 16 vCPUs (Intel Xeon)."]}}